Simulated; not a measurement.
{"formula": "Li2LaPuSe4", "space_group": "P2/m", "property": "relaxed structure and formation energy", "method": {"name": "r²SCAN+rVV10", "program": "dft", "known_error": "On compounds of Pa to Cm in our tests, with or without rVV10, it missed over 50 measured formation enthalpies by 0.07 to 0.08 eV per atom and 147 volumes by 2.2% on average."}, "notes": ["A learned potential took the relaxation's first steps, and DFT finished it. No distortion of lower symmetry was looked for, except any that an order of spins or orbitals brings, so the crystal may be unstable against one.", "The values with spin–orbit coupling rest on a further run, with no atom moved and the spins started along c. All the others leave it out. With Pa to Cm we haven't tested the coupling's effect on the formation energy against measurement, and it can differ much between functionals and between programs.", "The hull is built from a list of measured and predicted phases of these elements, in the same method. Most of those were relaxed by a learned potential and then loosely by DFT, which in a few left the potential's cell as it was.", "In our tests the cohesive energies of Th to Cm missed by up to 1 eV per atom.", "The density takes Pu's mass number as 244.", "A label such as Li1 counts that element's sites, in the structure's order.", "The formation energy is relative to bcc Li, double hcp La, distorted δ-Pu (not its usual form, antiferromagnetic in r²SCAN+rVV10, unlike the real metal) and trigonal Se.", "Our list of phases has no other structure of this formula, so none was compared.", "A partly filled 5f shell has several states in r²SCAN, and a calculation can end in one that is up to 0.1 eV per atom above the lowest, with another gap and another ranking of the magnetic orders.", "The moments on plutonium are the spins alone, without the orbital moment, which opposes the spin and is usually as large or larger. The real moments on plutonium, and their order, may be quite different, or they may vanish. With five 5f electrons plutonium's real moment is about 1 μB at most, and with six it is zero, so a larger spin here doesn't mean a larger real moment.", "Plutonium has no stable isotope, so this crystal is radioactive.", "With spin–orbit coupling a gap in r²SCAN+rVV10 is usually too narrow, so it needn't be nearer the real one than the gap without.", "r²SCAN+rVV10 can choose the wrong magnetic order, or give one to a crystal that really has none."], "caution": "Some of these results are doubtful; see the notes after them.", "structure": {"cell": {"a": 6.87, "b": 4.214, "c": 7.325, "beta": 110.67}, "sites": [["Li", "1a", 0, 0, 0], ["Li", "1f", 0, 0.5, 0.5], ["La", "1e", 0.5, 0.5, 0], ["Pu", "1g", 0.5, 0, 0.5], ["Se", "2m", 0.2386, 0, 0.7407], ["Se", "2n", 0.2423, 0.5, 0.2538]], "relaxed_in": "r²SCAN+rVV10", "before_relaxation": {"source": "a calculated one from the Alexandria database", "space_group": "P2/m", "cell": {"a": 6.916, "b": 4.226, "c": 7.326, "beta": 110.86}, "sites": [["Li", "1a", 0, 0, 0], ["Li", "1f", 0, 0.5, 0.5], ["La", "1e", 0.5, 0.5, 0], ["Pu", "1g", 0.5, 0, 0.5], ["Se", "2m", 0.2389, 0, 0.7392], ["Se", "2n", 0.2452, 0.5, 0.2569]]}}, "values": {"formation_energy_eV_per_atom": -1.843, "energy_above_hull_meV_per_atom": 28, "cohesive_energy_eV_per_atom": 4.59, "band_gap_eV": 0.88, "gap_is_direct": false, "least_direct_gap_eV": 0.91, "density_g_per_cm3": 5.96, "volume_Å3_per_atom": 24.8, "magnetic_order": "antiferromagnetic", "kind_of_order_is_decided_in_this_method": false, "net_moment_μB_per_formula_unit": 0.0, "formation_energy_with_spin_orbit_eV_per_atom": -1.833, "band_gap_with_spin_orbit_eV": 0.76, "dimensions_of_bonding": 3, "is_polar": false, "nearest_neighbours_Å": {"Li–Se": 2.85, "Pu–Se": 2.93, "La–Se": 2.98}, "neighbours": {"Li1": "6 Se at 2.91 Å [LiSe₆ octahedron, angles 85 to 95°]", "Li2": "6 Se (2 at 2.85 and 4 at 2.86 Å) [LiSe₆ octahedron, angles 85 to 95°]", "La": "6 Se (4 at 2.98 and 2 at 2.99 Å) [LaSe₆ octahedron]", "Pu": "6 Se at 2.93 Å [PuSe₆ octahedron]", "Se1": "3 Li (2 at 2.86 and 1 at 2.91 Å), 1 Pu at 2.93 Å and 2 La at 2.98 Å", "Se2": "3 Li (1 at 2.85 and 2 at 2.91 Å), 2 Pu at 2.93 Å and 1 La at 2.99 Å"}, "lowest_mixture_of_other_formulas": [{"formula": "Li2Se", "space_group": "Fm-3m", "share_of_atoms": 0.375, "formation_energy_eV_per_atom": -1.42, "structure_is_from": "the Materials Project"}, {"formula": "La2Se3", "space_group": "Pnma", "share_of_atoms": 0.312, "formation_energy_eV_per_atom": -2.356, "structure_is_by_analogy": true}, {"formula": "Pu2Se3", "space_group": "Pnma", "share_of_atoms": 0.312, "formation_energy_eV_per_atom": -1.929, "structure_is_from": "the Materials Project"}], "energy_above_that_mixture_meV_per_atom": 28}, "notes_on_the_results": {"notes": ["Through its 6 Se, Li1 shares edges with 6 Li, 4 La and 2 Pu, and corners with 6 Pu. Through its 6 Se, Li2 shares edges with 6 Li, 2 La and 4 Pu, and corners with 6 La. Through its 6 Se, La shares edges with 6 Li, 2 La and 4 Pu, and corners with 6 Li. Through its 6 Se, Pu shares edges with 6 Li, 4 La and 2 Pu, and corners with 6 Li.", "The magnetic order is undecided, since the lowest states are too close to rank with confidence.", "The gap depends on the order: in r²SCAN+rVV10 and on the same k-points, another state, with a net moment of 5.0 μB per formula unit, has a gap that is 0.18 eV narrower.", "Its gap is called direct or indirect in the zone of the magnetic cell, which is twice as large as the crystal's primitive cell and folds its bands. r²SCAN puts the filled 5f levels of plutonium too high and the empty ones too low, so the real gap may be much wider than r²SCAN's."]}, "run_times": {"relaxation_and_ground_state": ["The learned potential PET-OMat, first guess at the structure, which DFT may not use (8 atoms): 7 s on 4 vCPUs (Intel Xeon).", "r²SCAN+rVV10 single point, 4 runs (8 atoms, spin-polarised): from 1.7 min (96 k-points, light settings) to 2.0 min (48 k-points) on 4 vCPUs (Intel Xeon), summing to 7.5 min.", "r²SCAN+rVV10 single point, 13 runs (spin-polarised): from 24 s (16 atoms, 56 k-points, light settings) to 97 s (8 atoms, 256 k-points) on 16 vCPUs (Intel Xeon), summing to 12 min.", "r²SCAN+rVV10 relaxation (8 atoms, 96 k-points, spin-polarised, 6 steps): 1.9 min on 16 vCPUs (Intel Xeon).", "r²SCAN+rVV10 single point with band energies, 3 runs (16 atoms, spin-polarised): from 60 s (30 k-points, bands at 11 k-points) to 1.9 min (100 k-points, bands at 125 k-points) on 16 vCPUs (Intel Xeon), summing to 4.5 min.", "r²SCAN+rVV10+SOC single point with band energies, 2 runs (16 atoms, 30 k-points): 6.8 min (bands at 11 k-points) and 35 min (with a search for the band edges over many further k-points) on 16 vCPUs (Intel Xeon).", "Together these used 16 vCPU-hours."]}}